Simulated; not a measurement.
{"formula": "Fr2WOCl5", "space_group": "I4mm", "property": "refractive index and optical absorption", "method": {"name": "r²SCAN+U+rVV10 by independent particles, moved to HSE06's gap, without excitons, local fields, phonons or spin–orbit coupling", "program": "dft", "known_error": "We have no test on magnets, and in our tests on 54 other crystals with direct gaps over 1.2 eV, it missed the refractive index measured below the gap by 3% on average."}, "notes": ["In a magnet one shift for all transitions is crude, and those within an ion's own shell, which colour many such crystals, are missing. If p, d or f levels of W form a band edge, spin–orbit coupling mixes them, which can brighten a weak or forbidden transition, though not one that parity forbids, and can shrink the spread between polarisations.", "Spin–orbit coupling, which is left out, may change the gap and this spectrum.", "The onsets share the error of HSE06's gap. In our one test on a magnet of a 4d or 5d metal HSE06's gap was about 2 eV wider than the measured one, and in 44 magnetic insulators of 3d metals it missed by 0.7 eV on average.", "The remaining notes are on the crystal's structure and ground state.", "Nearly all the compounds of Fr from which the hull is built are copies of like elements' compounds, so a missing competing phase is likelier than usual.", "The magnetic orders were compared without spin–orbit coupling, which is strong on W, and can change which is lowest.", "r²SCAN+U+rVV10 can choose the wrong magnetic order, or give one to a crystal that really has none.", "A U can give moments to a compound with one d electron that really has none, as it does the metal SrVO₃, and VO₂, whose ions really pair."], "caution": "Some of these results are doubtful; see the notes after them.", "values": {"refractive_index_at_long_wavelengths": 1.86, "electronic_permittivity": 3.47, "refractive_index_at_589_nm": 1.92, "refractive_index_at_589_nm_by_polarisation": {"across c": 1.91, "along c": 1.94}, "birefringence_at_long_wavelengths": 0.026, "birefringence_at_589_nm": 0.027, "abbe_number": 20, "onset_of_direct_absorption_at_1_per_μm_eV": 3.11, "onset_above_band_gap_eV": 0.41, "onset_of_direct_absorption_at_10_per_μm_eV": 4.24, "direct_absorption_at_589_nm_per_μm": 0, "efficiency_of_an_ideal_solar_cell_0.5_μm_thick_by_direct_absorption_percent": 1.8}, "structure": {"cell": {"a": 7.182, "c": 10.484}, "sites": [["Fr", "4b", 0, 0.5, 0], ["W", "2a", 0, 0, 0.2301], ["O", "2a", 0, 0, 0.0675], ["Cl", "2a", 0, 0, 0.4744], ["Cl", "8c", 0.2363, 0.2363, 0.2504]], "relaxed_in": "r²SCAN+U+rVV10 (U = 3 eV on W)", "starting_structure": "a guess, made by putting other elements into another crystal's structure, with its cell estimated from like compounds, by learned potentials and a fit to DFT's volumes"}, "ground_state": {"method": "r²SCAN+U+rVV10", "program": "dft", "energy_above_hull_meV_per_atom": 0, "magnetic_order": "antiferromagnetic"}, "notes_on_the_results": {"notes": ["Every transition is moved down by 0.20 eV, which makes the least direct gap 2.76 eV, as in HSE06. The band gap in HSE06 is 2.70 eV, and without phonons nothing is absorbed between the two.", "The transition across r²SCAN+U+rVV10's least direct gap is forbidden or nearly so: its Kane energy 2|p|²/m is under 0.01 eV. The first transition at that point whose mean Kane energy is 1 eV or more lies 1.90 eV higher.", "Direct absorption that is under 1 per μm, but can still matter in a thick piece, begins at the least direct gap of 2.76 eV.", "Some polarisation reaches 1 per μm at 3.10 eV, but from 3.26 to 3.59 eV none does, and only at 3.73 eV do they all. By axis, it is first reached at 3.10 eV across c and 3.59 eV along c. In between, the strongest absorption falls back to 0.03 per μm, at 3.33 eV.", "Up to 10 eV, the mean ε₂, smoothed by 0.1 eV, has 6 peaks, of which the lowest in energy and the most prominent are 0.20 at 3.2 eV, 3.4 at 4.7 eV, 4.1 at 7.3 eV and 3.6 at 9.0 eV.", "Sunlight (AM1.5G) offers 4.0 mA/cm² above the band gap of 2.70 eV, of which a film 500 nm thick on a mirror, with no reflection at its front, absorbs 0.8 by direct transitions. With only the radiative loss of a perfect absorber with that gap, a film's efficiency would be 1.8%.", "The order of its spins splits polarisations that the given structure makes alike, so the spread of the onsets is unsure, and the birefringence may owe something to that order.", "A weaker band lies below the main absorption, and the onset at 1 per μm may be either's.", "The remaining notes are on the crystal's structure and ground state.", "The gap in r²SCAN+U+rVV10 may be too narrow, but a U on Mo or W can also open a gap in a crystal that is really a metal."]}, "run_times": {"this_property": ["HSE06 single point with band energies, 2 runs (18 atoms, 8 k-points, bands at 3 k-points, spin-polarised): 29 to 42 s each on 32 vCPUs (Intel Xeon).", "PBEsol+U single point, 2 runs (18 atoms, 4 k-points, spin-polarised): 17 to 20 s each on 4 vCPUs (Intel Xeon).", "PBEsol+U search for the lowest filling of the orbitals (18 atoms, 4 k-points, spin-polarised, light settings): 30 s on 4 vCPUs (Intel Xeon).", "r²SCAN+U+rVV10 single point with independent-particle optics, 2 runs (18 atoms, 72 k-points, spin-polarised): 89 s (1 k-point for the optics, 50 empty bands) and 23 min (105 empty bands, k·p interpolation between the k-points) on 16 vCPUs (Intel Xeon).", "Together these used 7.2 vCPU-hours."]}}